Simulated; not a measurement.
{"formula": "Li2PtH2", "space_group": "Immm", "property": "vacancy", "of": {"defect": "Li vacancy", "charge": 0}, "method": {"name": "r²SCAN supercell, relaxed in a fixed cell", "program": "dft", "known_error": "In 25 pure metals the vacancy's energy was 0.3 eV from the measured one on average and up to 1.1 eV off; no alloy or metallic compound was checked, and of magnetic compounds only two oxides, whose O vacancies were 0.3 and 0.9 eV too high."}, "notes": ["It is in a supercell of 75 atoms that repeats every 9.7 Å.", "In the compound the chemical potential of Li is at most its element's, and wherever it is lower, the vacancy costs less by as much.", "The values leave out spin–orbit coupling."], "structure": {"cell": {"a": 3.02, "b": 3.241, "c": 10.052}, "sites": [["Li", "4i", 0, 0, 0.3619], ["Pt", "2a", 0, 0, 0], ["H", "4i", 0, 0, 0.1641]], "relaxed_in": "r²SCAN", "starting_structure": "a calculated one from the Materials Project"}, "values": {"formation_energy_with_its_atom_put_in_its_element_eV": 1.43, "the_same_with_no_atom_moved_eV": 1.53, "element_as": "bcc Li (space group Im-3m)", "change_of_net_moment_muB": 0.0}, "ground_state": {"method": "r²SCAN", "program": "dft", "energy_above_hull_meV_per_atom": 0, "magnetic_order": "none"}, "notes_on_the_results": {"notes": ["Relaxing moves the nearest atoms: 5 H by 0.05 Å outwards.", "A learned potential (PET-OMat) gave DFT its first guess, and found no other low minimum by pushing the atoms around this vacancy."]}, "run_times": {"this_property": ["The learned potential PET-OMat, relaxations of a supercell with a vacancy (74 atoms, 1 defect position): 78 s on 16 vCPUs (AMD EPYC).", "r²SCAN relaxation in a fixed cell, 2 runs (3×3×3 k-mesh, 4 steps): 28 s (75 atoms) and 40 s (74 atoms) on 16 vCPUs.", "r²SCAN single point, 5 runs: from 15 s (5 atoms, 3,000 k-points) to 89 s (74 atoms, 200 k-points) on 16 vCPUs (Intel Xeon), summing to 3.4 min.", "r²SCAN single point (5 atoms, 405 k-points): 5 s on 4 vCPUs (AMD EPYC).", "Together these used 94 vCPU-minutes.", "Its runs, timed or not, include those on the perfect crystal, but not any shared ones behind its element's energy."]}}